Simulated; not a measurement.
{"formula": "Cs3FeSe3", "space_group": "Cmce", "property": "band gap", "method": {"name": "HSE06, without phonons or spin–orbit coupling", "program": "dft", "known_error": "In our tests on 44 magnetic insulators of 3d metals, HSE06 missed the measured gap, mostly an edge of absorption, by 0.7 eV on average, and was usually too wide."}, "notes": ["Whether the gap is direct is judged in the zone of the magnetic cell, which is twice as large as the crystal's primitive cell and folds its bands.", "HSE06 can open a false gap in a magnetic chalcogenide, pnictide or intermetallic compound of V, Cr, Fe, Co or Ni that is really a metal, or make a real gap far too wide: in one of our tests three times the measured one.", "The remaining notes are on the crystal's structure and ground state.", "r²SCAN+rVV10 can choose the wrong magnetic order, or give one to a crystal that really has none."], "values": {"band_gap_eV": 2.41, "gap_type": "direct", "least_direct_gap_eV": 2.41}, "structure": {"cell": {"a": 19.933, "b": 7.446, "c": 13.877}, "sites": [["Cs", "8f", 0, 0.1212, 0.1942], ["Cs", "16g", 0.1765, 0.1405, 0.878], ["Fe", "8d", 0.4237, 0, 0], ["Se", "8f", 0, 0.2275, 0.444], ["Se", "16g", 0.1433, 0.1248, 0.6247]], "relaxed_in": "r²SCAN+rVV10", "starting_structure": "a calculated one from the Materials Project"}, "ground_state": {"method": "r²SCAN+rVV10", "program": "dft", "energy_above_hull_meV_per_atom": 0, "band_gap_eV": 1.45, "magnetic_order": "antiferromagnetic"}, "run_times": {"this_property": ["HSE06 single point (56 atoms, 4 k-points, spin-polarised): 2.5 min on 32 vCPUs (AMD EPYC)."]}}